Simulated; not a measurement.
{"material": "amorphous Ti₆₂Hf₃₀Ta₈ oxide", "nominal_atomic_percent": {"Hf": 9.87, "O": 67.11, "Ta": 2.63, "Ti": 20.39}, "how_its_cells_were_made": "The learned potential PET-MAD-S 1.6 cooled 6 melts of about 99 atoms (starting temperature 3600 to 4400 K) at 79 to 96 K/ps, with its pressure corrected to DFT's, to 45% of their starting temperature, and then to 300 K in a few ps. VASP, in r²SCAN+rVV10 without spin, then relaxed each glass's atoms and volume at 0 K. Springs kept the hot anions from pairing. So fast a quench leaves more disorder than a real glass has, and the composition may really crystallise or unmix.", "cell": "Number 6 of 6. One cell's values scatter about the glass's.", "atoms_in_the_cell": {"Hf": 9, "O": 68, "Ta": 4, "Ti": 20}, "structure": {"method": "A learned potential's quench, last relaxed in r²SCAN+rVV10 by our DFT code.", "cubic_cell_side_angstrom": 10.687, "positions_angstrom": {"Hf": [[6.02, 7.57, 5.63], [3.71, 9.4, 0.01], [8.61, 10.66, 1.69], [5.16, 3.93, 7.91], [2.91, 1.86, 8.86], [10.46, 8.9, 10.22], [3.75, 9.63, 6.95], [3.35, 8.69, 3.36], [1.57, 0.46, 1.43]], "O": [[7.04, 6.61, 6.97], [10.23, 8.7, 8.2], [4.93, 5.64, 8.89], [0.01, 5.76, 6.56], [10.13, 7.13, 0.12], [1.11, 1.15, 4.97], [6.7, 0.7, 9.44], [8.3, 4.33, 2.26], [9.35, 7.69, 6.07], [5.47, 9.06, 3.37], [10.38, 10.41, 6.36], [5.15, 1.11, 4.18], [3.33, 3.08, 4.83], [1.96, 4.94, 4.1], [5.96, 9.92, 0.88], [9.68, 4.01, 10.64], [1.04, 8.17, 5.41], [10.45, 10.2, 1.14], [5.47, 9.59, 5.96], [5.95, 2.42, 6.51], [2.87, 0.66, 10.48], [9.32, 2.2, 5.64], [1.73, 9.13, 0.16], [6.35, 7.71, 10.48], [7.59, 8.89, 5.08], [0.38, 1.97, 0.45], [4.79, 9.58, 9.01], [2.2, 7.06, 2.67], [7.3, 6.44, 4.26], [8.0, 8.55, 2.29], [2.09, 1.95, 2.67], [1.25, 5.52, 0.93], [6.97, 3.35, 4.13], [4.58, 7.63, 7.15], [0.97, 3.28, 6.14], [6.55, 4.34, 0.15], [3.64, 10.39, 1.99], [7.17, 0.31, 3.1], [1.31, 6.29, 8.64], [1.54, 9.75, 3.02], [2.72, 5.86, 6.56], [8.19, 4.24, 6.52], [10.07, 6.62, 3.31], [4.24, 7.08, 4.54], [8.49, 9.65, 10.46], [0.94, 1.5, 8.43], [7.55, 9.09, 7.95], [9.22, 1.92, 8.13], [4.99, 4.7, 6.02], [9.59, 1.46, 2.69], [3.09, 3.69, 7.93], [4.74, 2.6, 9.5], [4.03, 5.29, 0.8], [0.61, 3.98, 8.86], [6.25, 6.31, 1.86], [9.15, 5.85, 8.71], [7.72, 0.42, 6.2], [0.23, 3.83, 2.88], [4.94, 4.61, 3.55], [7.03, 3.25, 8.61], [2.94, 9.7, 5.12], [9.84, 9.47, 3.9], [3.39, 7.4, 9.97], [3.49, 0.82, 7.41], [4.16, 7.97, 1.5], [8.21, 1.81, 0.59], [5.54, 1.89, 1.29], [2.28, 8.44, 7.73]], "Ta": [[5.28, 2.98, 4.79], [6.73, 9.49, 9.56], [6.55, 2.41, 10.3], [9.59, 3.06, 1.74]], "Ti": [[10.51, 5.58, 9.88], [5.62, 5.83, 10.68], [0.03, 1.62, 6.53], [1.42, 4.63, 7.25], [3.63, 5.37, 4.81], [0.84, 5.72, 2.78], [1.65, 2.85, 4.12], [7.94, 2.47, 6.86], [6.23, 8.16, 1.82], [8.7, 5.89, 6.96], [6.87, 5.03, 3.19], [8.94, 7.96, 3.88], [10.39, 2.51, 9.49], [0.56, 7.55, 7.02], [2.82, 6.56, 0.87], [6.63, 10.57, 4.88], [8.83, 9.41, 6.66], [3.3, 6.86, 8.16], [0.9, 9.92, 4.72], [5.35, 0.48, 2.32]]}}, "density": {"method": "The volume that VASP's r²SCAN+rVV10 gave after the learned potential's quench.", "known_error": "It was 4% from the measured density (root mean square) in 45 oxide glasses and dense films.", "g_per_cm3": 5.95}, "thermal_conductivity": {"method": "Calculated by the harmonic theory of Allen and Feldman, in r²SCAN+rVV10 without spin, by our plane-wave PAW DFT code. That relaxed the cell's atoms again at its volume, to 0.003 eV/Å, and found its force constants by perturbation theory, at 500 eV and Γ. They were interpolated to 4×4×4 wavevectors, with the long-ranged forces of the Born charges. A mode's diffusivity sums its couplings to the others by the heat flux, and we gave that sum's delta function a Gaussian's standard deviation of 1.2 meV, which is four spacings of the lower half of the modes. The modes have Bose–Einstein statistics, and the structure is frozen at every temperature. Anharmonicity, the long free paths of sound waves, any electrons' heat and a film's interfaces are left out.", "known_error": "It usually reads low, and it failed its check on films. For about 55 bulk oxide glasses at room temperature, it gave a median 0.8 of the measured value, and 0.65 to 1.1 for eight in ten. About a quarter of those were measured as diffusivities, which we multiplied by our own heat capacities. For 19 oxide and nitride films the median was 0.8 too, but that range was 0.5 to 1.6, and it predicted the changes between one laboratory's films no better than assuming none. In–Zn and In–Ga–Zn oxides read 0.45 to 0.75, and no oxide of Hf or Zr could be checked. Other temperatures are nearly unchecked, and the cold values can be much lower still, as Si₃N₄'s was at 100 K.", "at_300_k_w_per_m_k": 0.942, "along_x_y_and_z_at_300_k_w_per_m_k": [1.0, 0.971, 0.855], "by_temperature_w_per_m_k": {"100 K": 0.414, "150 K": 0.607, "200 K": 0.754, "250 K": 0.863, "300 K": 0.942, "400 K": 1.04, "500 K": 1.1, "600 K": 1.14}}, "dielectric_response": {"method": "Perturbation theory in r²SCAN+rVV10 by our DFT code, on a shifted 2×2×2 mesh, with the ions' part from the harmonic modes at Γ. One soft mode can dominate that part in a cell.", "known_error": "These weren't themselves checked against measurements. In 356 oxide cells both constants were a median 2% above those of a method in VASP, whose static constant erred by about 25% against measured oxides. That one was 1.6 to 1.8 times too high for five of nine films with much La or Zr, and only 0.4 to 0.6 of the four highest measured constants, those of Nb₂O₅, SrTa₂O₆, LaLuO₃ and a bismuth borate.", "electronic_dielectric_constant": 5.02, "static_dielectric_constant": 25.1, "mean_born_charges_e": {"Hf": 5.26, "O": -2.61, "Ta": 6.76, "Ti": 5.15}}, "run_times": ["r²SCAN+rVV10 relaxation, perturbation theory with a field and Allen–Feldman sums in our DFT code (101 atoms): 789 s on 16 vCPUs (AMD EPYC)."]}